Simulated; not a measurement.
{"formula": "RbKTiCl6", "space_group": "P312", "property": "spin–orbit splittings at the band edges", "method": {"name": "r²SCAN with spin–orbit coupling", "program": "dft", "known_error": "In our tests on 11 semiconductors with no atom heavier than tellurium, r²SCAN's split-off energies were typically 5% under the measured ones (in Carrier and Wei, arXiv:cond-mat/0403409), while its gaps are usually too narrow, and its spin splittings have had only one test against measurement (Sakano et al., arXiv:1205.3005)."}, "notes": ["The bands, and so the gap, were made self-consistent with spin–orbit coupling, with no atom moved.", "Coordinates of k are in the reciprocal axes of the conventional cell.", "The remaining notes are on the crystal's structure and ground state.", "The gap of a halide in r²SCAN+rVV10 is typically 25 to 35% too narrow, by our tests."], "structure": {"cell": {"a": 7.332, "c": 6.179}, "sites": [["Rb", "1a", 0, 0, 0], ["K", "1d", "1/3", "2/3", 0.5], ["Ti", "1f", "2/3", "1/3", 0.5], ["Cl", "6l", 0.4069, 0.0711, 0.7212]], "relaxed_in": "r²SCAN+rVV10", "starting_structure": "a calculated one from the Alexandria database"}, "values": {"r²SCAN_gap_without_the_coupling_eV": 2.63, "r²SCAN_gap_with_the_coupling_eV": 2.61, "valence_top_at": "near k = (0.54, −0.08, 0.29)", "conduction_bottom_at": "Γ", "valence_spin_splitting_meV": 21, "conduction_spin_splitting_meV": 0, "conduction_spin_splitting_coefficient_α_eV_Å": "under 0.05"}, "ground_state": {"method": "r²SCAN+rVV10", "program": "dft", "energy_above_hull_meV_per_atom": 93, "magnetic_order": "none"}, "notes_on_the_results": {"notes": ["Without the coupling, the conduction edge at Γ has three levels within 135 meV. With it, the second pair of levels there lies 126 meV higher than the first, and the third 151 meV higher. The closest fit to one threefold level has a split-off energy of 35 meV. That doesn't count as a value, since unrelated levels can fit so small an energy by chance.", "Without the coupling, the valence edge isn't a threefold level that lies clear of the other bands, so it gets no split-off energy.", "Spins at the valence edge: the band's two branches lie 21 meV apart, with their spins along [0 0 1]. The edge is a valley away from the k-points at which time reversal makes them meet, so it has no linear coefficient. Of such points the band comes nearest to the edge at M, 30 meV lower, near which its branches part by 2αk, with α of 0.08 eV Å along [2 1 0], under 0.05 roughly along [0 1 2], and next to nothing at right angles to both.", "Spins at the conduction edge: the band's two branches lie within 1 meV of each other. Near Γ they have no splitting that is linear in k, or one with a coefficient under 0.05 eV Å."]}, "run_times": {"this_property": ["r²SCAN single point, 2 runs (9 atoms): 12 s (4×4×4 k-mesh) and 17 s (150 k-points) on 4 vCPUs (Intel Xeon).", "r²SCAN single point with band energies, 2 runs (9 atoms, 4×4×4 k-mesh): 17 s (bands at 16 k-points) and 29 s (bands at 49 k-points) on 4 vCPUs (Intel Xeon).", "r²SCAN+SOC single point with band energies (9 atoms, 4×4×4 k-mesh, with a search for the band edges over many further k-points): 28 s on 16 vCPUs (Intel Xeon).", "Together these used 12 vCPU-minutes."]}}